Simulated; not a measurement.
{"formula": "Li2Tl(CO3)(PO4)", "space_group": "P2_1/m", "property": "refractive index and optical absorption", "method": {"name": "r²SCAN by independent particles, moved to HSE06's gap, without excitons, local fields, phonons or spin–orbit coupling", "program": "dft", "known_error": "In our tests on 54 crystals with direct gaps over 1.2 eV, it missed the refractive index measured below the gap by 3% on average, while Abbe numbers were about a quarter too high, and absorption near the edge was often only half the measured."}, "notes": ["Local fields, which are strong in a molecule or a molecular ion, would lower the index most along its bonds, and can halve the birefringence, though they hardly changed a carbonate's. If p, d or f levels of Tl form a band edge, spin–orbit coupling mixes them, which can brighten a weak or forbidden transition, though not one that parity forbids, and can shrink the spread between polarisations.", "The onsets share the error of HSE06's gap. In our tests on 150 semiconductors to which it gave 1 to 4 eV, HSE06 missed the measured gap by 0.3 eV on average, and was up to about 1 eV too narrow in ionic ones.", "The remaining notes are on the crystal's structure and ground state.", "The gap in r²SCAN is typically 20 to 30% too narrow, by our tests."], "values": {"refractive_index_at_long_wavelengths": 1.71, "electronic_permittivity": 2.92, "refractive_index_at_589_nm": 1.74, "refractive_index_at_589_nm_by_polarisation": {"along b": 1.69, "nearly perpendicular to the bc plane": 1.73, "at 5° from c": 1.8}, "birefringence_at_long_wavelengths": 0.1, "birefringence_at_589_nm": 0.107, "abbe_number": 31, "onset_of_direct_absorption_at_1_per_μm_eV": 4.02, "onset_above_band_gap_eV": 0.7, "onset_of_direct_absorption_at_10_per_μm_eV": 5.18, "direct_absorption_at_589_nm_per_μm": 0, "efficiency_of_an_ideal_solar_cell_0.5_μm_thick_by_direct_absorption_percent": 0.3}, "structure": {"cell": {"a": 4.814, "b": 6.515, "c": 9.338, "beta": 96.92}, "sites": [["Li", "4f", 0.2146, -0.0067, 0.3319], ["Tl", "2e", 0.2524, 0.25, 0.8763], ["C", "2e", 0.2581, 0.25, 0.5717], ["P", "2e", 0.7619, 0.25, 0.1094], ["O", "2e", 0.0094, 0.25, 0.606], ["O", "2e", 0.3149, 0.25, 0.4427], ["O", "2e", 0.437, 0.25, 0.1015], ["O", "2e", 0.469, 0.25, 0.6775], ["O", "2e", 0.8208, 0.25, 0.9509], ["O", "4f", 0.1159, 0.5618, 0.8064]], "relaxed_in": "r²SCAN", "starting_structure": "a calculated one from the Materials Project"}, "ground_state": {"method": "r²SCAN", "program": "dft", "energy_above_hull_meV_per_atom": 56, "magnetic_order": "none"}, "notes_on_the_results": {"notes": ["Every transition is moved up by 1.18 eV, which makes the least direct gap 3.48 eV, as in HSE06. The band gap in HSE06 is 3.32 eV, and without phonons nothing is absorbed between the two.", "The transition across r²SCAN's least direct gap, at Γ, is forbidden or nearly so: its Kane energy 2|p|²/m is under 0.01 eV. The first transition at that point whose mean Kane energy is 1 eV or more lies 1.74 eV higher.", "Direct absorption that is under 1 per μm, but can still matter in a thick piece, begins at the least direct gap of 3.48 eV.", "Some polarisation reaches 1 per μm at 3.67 eV, and at 4.46 eV all of them do, a spread of 0.79 eV. The first polarisation lies at 19° from c and the last nearly perpendicular to the bc plane, 78° apart.", "Up to 10 eV, the mean ε₂, smoothed by 0.1 eV, has peaks of 2.2 at 5.8 eV and 3.0 at 9.4 eV."]}, "run_times": {"this_property": ["HSE06 single point with band energies (24 atoms, 30 k-points, bands at 6 k-points): 37 s on 16 vCPUs (Intel Xeon).", "r²SCAN single point with independent-particle optics (24 atoms, 60 k-points, 30-point k-mesh for the optics, 136 bands, k·p interpolation between the k-points): 78 s on 4 vCPUs (Intel Xeon).", "r²SCAN single point with independent-particle optics (24 atoms, 60 k-points, 1 k-point for the optics, 34 empty bands): 35 s on 4 vCPUs (Intel Xeon).", "Together these used 17 vCPU-minutes."]}}